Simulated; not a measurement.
{"formula": "Si", "space_group": "Fd-3m", "property": "sound speeds, the Debye temperature, and rough estimates of the thermal conductivity", "method": {"name": "Christoffel's equation for sound, starting from the crystal as relaxed in revTPSS", "program": "VASP 6.6.1", "run_in": "revTPSS", "by_quantity": ["Debye temperature, longitudinal speed of sound, transverse speed of sound: revTPSS, from the elastic constants"], "in_general": "The elastic constants, from strained cells in the ground state's own method, give the speeds and the Debye temperature. Cahill's model gives the conductivity of a glass, and Slack's formula a rough one for the crystal, with no scattering calculated and the anharmonicity guessed from Poisson's ratio. In our test on 51 measured crystals, with r²SCAN's elastic constants, Slack's was typically off by a factor of 2.6, either way. The ground state's own program gives the stresses. Our own scripts fit the elastic constants to them, and apply the published formulas."}, "values": {"longitudinal_sound_speed_of_a_polycrystal_in_km/s": 8.75, "shear_sound_speed_of_a_polycrystal_in_km/s": 5.2, "Debye_mean_of_the_sound_speeds_in_km/s": 5.74, "highest_sound_speed_in_any_direction_in_km/s": 9.16, "lowest_sound_speed_in_any_direction_in_km/s": 4.53, "acoustic_impedance_of_a_polycrystal_in_MRayl": 20.3, "Debye_temperature_from_the_elastic_constants_in_K": 628, "least_lattice_thermal_conductivity_at_300_K_by_Cahill's_model_in_W/(m_K)": 1.13, "lattice_thermal_conductivity_at_300_K_by_Slack's_formula_in_W/(m_K)": 66.6}, "structure": {"origin_choice": 2, "cell": {"a": 5.44}, "sites": [["Si", "8a", 0.125, 0.125, 0.125]], "relaxed_in": "revTPSS", "starting_structure": "a measured one from the Crystallography Open Database"}, "notes_on_the_results": {"notes": ["Sound, from the elastic constants by VASP's revTPSS: in a polycrystal 8.75 km/s lengthwise and 5.20 in shear, from a bulk modulus of 93.6 GPa, a shear modulus of 62.8 GPa and a density of 2.32 g/cm³. Its acoustic impedance is 20.3 MRayl.", "The three waves' speeds in km/s are 8.23, 5.71 and 5.71 along a. Over all directions they range from 4.53 to 9.16.", "Debye temperature: 628 K, from a mean speed of 5.74 km/s, which is over the single crystal's directions and weights the slowest waves most.", "Cahill's model gives 1.13 W/(m K) at 300 K for the conductivity that its lattice would have as a glass, which is roughly the least that it could have.", "Slack's formula gives 67 W/(m K) at 300 K, for 2 atoms in the primitive cell and a Grüneisen parameter of 1.39, which is only guessed from Poisson's ratio, 0.23. No scattering of phonons was calculated."]}, "run_times": {"this_calculation": ["The learned potential PET-OMat, finite-difference Hessian to precondition DFT's relaxation, 2 runs (2 atoms): 8 s each on 4 vCPUs (AMD EPYC).", "VASP, revTPSS relaxation in a fixed cell for the elastic constants, 2 runs (2 atoms, 11×11×11 k-mesh, 2 steps): 57 to 58 s each on 4 vCPUs (Intel Xeon).", "Together these used 8.7 vCPU-minutes."]}}